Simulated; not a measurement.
{"formula": "Tb4HfAl15", "space_group": "R-3m", "property": "plasma frequency and Fermi velocity", "method": {"name": "r²SCAN", "program": "Our DFT code and BoltzTraP2 26.3.1", "known_error": "In our tests on 28 metals, its plasma frequencies missed the measured ones by 13% in the median and were mostly too high, most of all in the magnets Fe and FeSn, at 1.7 and 2.6 times the measured."}, "notes": ["BoltzTraP2 interpolated the bands from 512 irreducible k-points. The sums over the Fermi surface are at 300 K, without spin–orbit coupling. The plasma frequency is Drude's, unscreened. All electrons are taken to have one mean free path λ, which isn't calculated. Correlations that make electrons heavier are left out.", "The remaining notes are on the crystal's structure and ground state.", "Tb is calculated as trivalent, with its 4f electrons held in the core, so their moment and levels are left out. Its PAW file is pslibrary's, regenerated with an added f projector that was set by agreement with VASP.", "The ground state's values with spin–orbit coupling are our DFT code's without it, plus the changes that VASP finds in r²SCAN, since our DFT code can't add it with our PAW files that hold 4f electrons in the core."], "values": {"plasma_frequency_eV": 3.92, "rms_fermi_velocity_1e5_m_per_s": 6.66, "resistivity_times_mean_free_path_1e-16_ohm_m2": 22.8, "lowest_plasma_frequency_eV": 3.4, "highest_plasma_frequency_eV": 4.16, "resistivity_times_mean_free_path_along_best_axis_1e-16_ohm_m2": 20.2, "resistivity_times_mean_free_path_along_worst_axis_1e-16_ohm_m2": 30.5}, "structure": {"cell": {"a": 6.01, "c": 35.789}, "sites": [["Tb", "6c", 0, 0, 0.131], ["Tb", "6c", 0, 0, 0.3997], ["Hf", "3a", 0, 0, 0], ["Al", "9e", 0.5, 0, 0], ["Al", "18h", 0.1523, 0.8477, 0.7309], ["Al", "18h", 0.1648, 0.8352, 0.2]], "relaxed_in": "r²SCAN", "starting_structure": "a calculated one from the Materials Project"}, "ground_state": {"method": "r²SCAN", "program": "our DFT code", "energy_above_hull_meV_per_atom": 38, "magnetic_order_without_4f_moments": "none"}, "notes_on_the_results": {"notes": ["The plasma frequency is 4.16 eV in the ab plane and 3.40 along c, with a root mean square of 3.92. On their own k-mesh, these sums have 0.25 states per eV and atom at the Fermi level.", "The resistivity times λ is 20.2 × 10⁻¹⁶ Ω m² in the ab plane and 30.5 along c, with a harmonic mean of 22.8."]}, "run_times": {"this_property": ["Our DFT code, r²SCAN single point with band energies, 7 runs (20 atoms, 196 k-points): from 10 s (bands at 32 k-points) to 38 s (bands at 512 k-points) on 16 vCPUs (AMD EPYC), summing to 3.3 min.", "BoltzTraP2, band interpolation and Boltzmann transport, 4 runs (20 atoms, 6 bands): from 3 s (32 irreducible k-points) to 6 s (512 irreducible k-points) on 4 vCPUs (Intel Xeon), summing to 18 s.", "Together these used 54 vCPU-minutes."]}}